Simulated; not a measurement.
{"formula": "TlLa(SO4)2", "space_group": "R-3m", "property": "band gap", "method": {"name": "HSE06, without phonons or spin–orbit coupling, but for the values that name the coupling", "program": "dft", "known_error": "In our tests on 56 compounds of Tl, Pb or Bi, HSE06 without spin–orbit coupling missed the measured gap by 0.5 eV on average, and was usually too wide."}, "notes": ["The change that spin–orbit coupling makes to the gap is from HSE06 made self-consistent with it.", "In our tests on 16 gaps under 4 eV, HSE06 with the coupling was 0.2 eV narrower than measured on average, and it can be 1 eV narrower in an ionic crystal.", "Coordinates of k are in the reciprocal axes of the conventional cell."], "caution": "The crystal's structure or ground state is in some doubt; see the notes after the results.", "structure": {"cell": {"a": 5.288, "c": 21.415}, "sites": [["Tl", "3a", 0, 0, 0], ["La", "3b", 0, 0, 0.5], ["S", "6c", 0, 0, 0.2324], ["O", "6c", 0, 0, 0.1627], ["O", "18h", 0.1527, 0.8473, 0.2549]], "relaxed_in": "r²SCAN", "starting_structure": "a calculated one, made by putting other elements into a structure from the Materials Project or the Crystallography Open Database and relaxing it with the learned potential PET-OMat"}, "values": {"band_gap_eV": 6.77, "gap_type": "indirect", "valence_top_at": "Γ", "conduction_bottom_at": "zone-boundary point k = (0, 0, 1.5)", "least_direct_gap_eV": 6.8, "least_direct_gap_at": "zone-boundary point k = (0, 0, 1.5)", "band_gap_with_spin_orbit_eV": 6.55, "gap_type_with_spin_orbit": "indirect, but nearly direct", "least_direct_gap_with_spin_orbit_eV": 6.58}, "ground_state": {"method": "r²SCAN", "program": "dft", "energy_above_hull_meV_per_atom": 6, "band_gap_eV": 5.0, "band_gap_with_spin_orbit_eV": 4.93, "magnetic_order": "none"}, "notes_on_the_results": {"notes": ["The remaining notes are on the crystal's structure and ground state.", "The crystal lies 6 meV per atom above another structure of this formula, one built by analogy with a form of TlBiS₂O₈, in space group C2/c."]}, "run_times": {"this_property": ["HSE06 single point with band energies, 2 runs (12 atoms): 6 s (25 k-points, bands at 1 k-point) and 15 s (36 k-points, bands at 2 k-points) on 16 vCPUs.", "HSE06+SOC single point with band energies (12 atoms, 25 k-points, bands at 1 k-point): 42 s on 16 vCPUs (Intel Xeon).", "Together these used 17 vCPU-minutes."]}}